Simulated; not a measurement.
{"fragment": "C2H4", "formula": "C2H4", "face": "C54-TiSi₂(131)", "about": "Part of a network of reactions for the thermal atomic layer deposition of TiSi2 on itself. The slab was cut from the crystal at rev-vdW-DF2's lattice (a = 4.805, b = 8.267, c = 8.541 Å), and is 7.5 Å thick, with its lowest 50% of atoms held and Si and Ti outermost. In rev-vdW-DF2 its surface energy is 10% above that of the lowest face that was tried, (111), at chemical potentials midway between those of the film's equilibria with its two neighbouring solids. In rev-vdW-DF2's tests of this slab with Cl, CO and an adatom, a finer k-mesh than the energies' moved an energy of adsorption by up to 0.01 eV (0.8%), a wider cell (where the site was the same) by 0.008 eV (0.5%), and more held layers by 0.01 eV (0.7%), where the percentages are of those energies' mean size. By rev-vdW-DF2's static energies this ending would take up more Si even at the film's Si-poor limit, so a lone fragment here binds to a face that would probably be partly covered. The film is taken to be this form of the crystal, though it may grow in another, or be amorphous.", "method": "Plane-wave PAW DFT. rev-vdW-DF2 made the structures and vibrations, from starts that learned potentials proposed, and r²SCAN+rVV10, optB88-vdW and RPBE are single points on those structures. optB88-vdW is close kin to rev-vdW-DF2, so their agreement shows little, and RPBE has no dispersion, so it binds large fragments too weakly. A star marks what is adsorbed. Each fragment is alone in its cell on a clean face, where a film that grows is crowded and rough. Energies are electronic, with no zero-point energy unless they say so. The slab is Ti24Si48, with its lowest 36 atoms held, in a cell of 1.11 nm² by 22.5 Å, with a dipole correction. Its k-mesh is 2×2 shifted for structures and 3×3 shifted for energies, which are extrapolated from a Gaussian smearing of 0.2 eV. Each energy had a search for lower electronic states. rev-vdW-DF2's also tested for a magnet, and the other methods have spin only where it found one. Free molecules and solids were relaxed in rev-vdW-DF2 too, in cells and meshes of their own, and each method has one cutoff for them and the slab. Atoms count as bonded within 1.22 times the sum of their covalent radii plus 0.1 Å, and hollows of different stacking aren't told apart. Wavenumbers are with the slab held still, so by the reduced mass the stretch of a bond to one of its atoms is too low, by up to about half where that atom is much the lighter.", "search": "The learned potential PET-MAD relaxed 40 starts, which were made by docking it at random sites. It then tried 16 changes to the lowest. Another learned potential relaxed 96 more starts. DFT relaxed 5 of the proposed structures.", "known_errors": ["Against 9 binding energies of H, O and small molecules on Ru, Rh and Ir, derived from measurements, the mean absolute error was 0.33 eV (29% of the mean size) in rev-vdW-DF2, 0.49 (43%) in r²SCAN+rVV10, 0.33 (29%) in optB88-vdW and 0.29 (25%) in RPBE. In rev-vdW-DF2, all of them were too strong. RPBE's error is mostly that of NH₃ and two alkanes, which it binds too weakly or not at all. In rev-vdW-DF2, 7 differences between them of over 0.2 eV (0.61 on average) were 25% off, and 100% had the right sign. So rev-vdW-DF2 missed our pass mark (0.2 eV and 25%, with differences under 50% off and 85% right in sign). Trends between faces are barely tested. No measured case had a halogen, a precursor or a large ligand, or was on Mo or a compound.", "A random 75 early fragments were searched again, about three times as hard and from another seed. In rev-vdW-DF2 that found a state over 0.1 eV lower (3% of a mean formation energy) in 6 of them, by at most 0.8 eV. The larger ones among them had had about 50 to 65 starts on PET-MAD, where later ones have 112."], "adsorption_energy_eV": {"reaction": "C2H4(g) → C2H4*", "rev-vdW-DF2": -1.35, "r²SCAN+rVV10": -1.51, "optB88-vdW": -1.31, "RPBE": -0.65, "range": "0.86 eV, 71% of their mean size (0.20 eV without RPBE)", "signs": "agree"}, "formation_energy_eV": {"reaction": "2 CH4(g) → C2H4* + 2 H2(g)", "rev-vdW-DF2": 1.0, "r²SCAN+rVV10": 1.1, "optB88-vdW": 1.01, "RPBE": 1.78, "range": "0.78 eV, 64% of their mean size (0.10 eV without RPBE)", "signs": "agree"}, "desorption": {"about": "Whole, by detailed balance with an ideal gas, assuming that every collision sticks with no barrier, on 15 sites a nm². It may react sooner. The adsorbate's atoms vibrate harmonically on a rigid slab, with imaginary modes and those under 50 cm⁻¹ raised to that, which understates the entropy of what is loosely bound.", "°C": [200, 300, 400], "rev-vdW-DF2_zero_point_change_on_adsorbing_eV": 0.05, "free_energy_of_adsorption_at_10_Pa_eV": {"rev-vdW-DF2": [-0.06, 0.2, 0.47], "r²SCAN+rVV10": [-0.23, 0.04, 0.3], "optB88-vdW": [-0.02, 0.25, 0.51], "RPBE": [0.64, 0.9, 1.17]}, "log10_rate_constant_per_s": {"rev-vdW-DF2": [3.5, 5.9, 7.6], "r²SCAN+rVV10": [1.8, 4.5, 6.4], "optB88-vdW": [4.0, 6.3, 7.9], "RPBE": [11.0, 12.1, 12.8], "range": [9.2, 7.6, 6.4], "range_without_RPBE": [2.2, 1.8, 1.5]}}, "in_rev-vdW-DF2": {"bonded": "C to 1 Si and 1 Ti; H to 1 Ti; C to 1 Si", "bonds_to_the_slab_Å": {"C1–Si(s)": [1.97], "C1–Ti(s)": [2.57], "H3–Ti(s)": [2.09], "C4–Si(s)": [1.94]}, "own_bonds_Å": {"C1–H2": 1.11, "C1–H3": 1.14, "C1–C4": 1.52, "C4–H5": 1.1, "C4–H6": 1.1}, "bader_charge_e": -1.27, "bader_charges_e": {"C1": -0.64, "H2": 0.02, "H3": -0.06, "C4": -0.59, "H5": 0.0, "H6": 0.0}, "work_function_eV": {"clean": 4.38, "with_it": 4.08}, "d_band_centre_of_the_bonded_atoms_when_clean_eV": 1.23, "largest_move_of_a_slab_atom_Å": 0.23, "wavenumbers_cm-1": "158 248 283 461 521 659 739 943 978 1027 1152 1178 1382 1437 2568 2909 2917 2971", "poses_and_their_eV_above_it_on_the_structures_mesh": [["C to 1 Si and 1 Ti; H to 1 Ti; C to 1 Si", 0.0], ["C to 1 Si and 1 Ti; H to 1 Ti; C to 1 Si", 0.2], ["C to 1 Si; C to 1 Si and 1 Ti", 0.23], ["C to 1 Si and 1 Ti; C to 1 Ti", 0.37], ["C to 1 Ti; C to 1 Si", 0.42]], "structure_Å": "C1 0.00 0.00 1.58; H2 -0.60 0.31 2.46; H3 0.67 0.91 1.46; C4 0.88 -1.22 1.81; H5 1.73 -1.01 2.48; H6 0.32 -2.07 2.23; Ti(s) 0.90 0.97 -0.62; Si(s) -1.26 -0.32 0.11; Si(s) 1.55 -1.67 0.04"}, "run_times": ["a search for a fragment's poses with the learned potential PET-MAD (78 atoms): 161 s on 16 vCPUs (AMD EPYC).", "relaxations with a learned potential, and not DFT (78 atoms): 11 s on one shared H100.", "rev-vdW-DF2 relaxation of a slab, 6 runs (72 to 78 atoms): 31 to 226 s each on 16 vCPUs (AMD EPYC, Intel Xeon).", "rev-vdW-DF2 single point on a slab, with a search for lower electronic states, 3 runs (72 to 78 atoms): 17 to 180 s each on 16 vCPUs (AMD EPYC, Intel Xeon).", "r²SCAN+rVV10 single point on a slab, with a search for lower electronic states, 2 runs (72 to 78 atoms): 97 to 234 s each on 16 vCPUs (AMD EPYC, Intel Xeon).", "optB88-vdW single point on a slab, with a search for lower electronic states, 2 runs (72 to 78 atoms): 41 to 116 s each on 16 vCPUs (AMD EPYC, Intel Xeon).", "RPBE single point on a slab, with a search for lower electronic states, 2 runs (72 to 78 atoms): 31 to 38 s each on 16 vCPUs (AMD EPYC, Intel Xeon).", "rev-vdW-DF2 force constants of an adsorbate by finite differences in the DFT code (78 atoms): 310 s on 16 vCPUs (AMD EPYC)."]}